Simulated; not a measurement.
{"series": "A free film of a compound in the phase rutile (P4₂/mnm) with (110) faces, 8 layers of cations thick, at its crystal's own lattice, bare", "what_changes": "the compound", "about": "These values are gathered from the members' own records, and the series may have further members that aren't given here. A pair of members is compared in the methods that have both. The methods disagree on it if two put it in opposite orders, each by more than any stated margin, and it's otherwise too close to tell if one is within that margin. Signs are counted likewise. A percentage is null where the mean size is within the margin. Agreement between methods doesn't show that they're right.", "quantities": [{"quantity": "the mean surface energy of its two faces, in J/m²", "methods_and_checks": ["Single points, in VASP unless another code is named, on r²SCAN+rVV10 structures that the learned potential PET-MAD searched, at 0 K with static nuclei. One-shot HSE06 is HSE06's energy and levels on r²SCAN+rVV10's orbitals, without self-consistency. r²SCAN+rVV10's bare surface energies, as means over Wulff shapes, against 17 measured on oxides, nearly all by calorimetry on powders: 28% off on average (our mark is 25%), and 7 are too large in size; the changes between them are 79% off (mark 50%), and 37 of 49 go the right way. This missed our marks. The measurements disagree too: monoclinic ZrO2 has 3.45 J/m² by its heat of solution (Radha et al., 2009), and 1.93 by that of adsorbing water (Drazin and Castro, 2015). r²SCAN+rVV10's shifts of the outer atoms, against 18 from diffraction on TiO2, Al2O3, MgO and ZnO: 64% off on average (our mark is 40%), and 12 are too large in size; 16 of 18 have the right sign. This missed our marks. A search with twice the effort, from another seed, found a lower form, by over 0.02 J/m², in 0 of 40 bare films that keep their phase. The largest gain was 0.00 J/m², or 0% of their mean surface energy. The records give the forms so found, but a film with no such start may have missed as much."], "members": [{"member": "TiO2", "r²SCAN+rVV10": 0.886, "r²SCAN": 0.641, "PBEsol": 0.565, "LDA": 0.828, "one-shot HSE06": 0.508}, {"member": "SnO2", "r²SCAN+rVV10": 1.542, "r²SCAN": 1.329, "PBEsol": 1.16, "LDA": 1.367, "one-shot HSE06": 1.242}, {"member": "GeO2", "r²SCAN+rVV10": 1.457, "r²SCAN": 1.19, "PBEsol": 1.033, "LDA": 1.303, "one-shot HSE06": 1.061}], "agreement": {"margin": 0.02, "all methods": {"on_each_member's_sign": {"agree": 3, "disagree": 0}, "on_each_pair's_order": {"agree": 3, "disagree": 0}}, "r²SCAN against r²SCAN+rVV10": {"on_each_member's_sign": {"agree": 3, "disagree": 0}, "on_each_pair's_order": {"agree": 3, "disagree": 0}, "mean_difference": -0.242, "mean_absolute_difference_as_percent_of_the_mean_size": 18.7, "mean_absolute_difference_in_changes_between_members_as_percent_of_their_mean_size": 8.2}, "PBEsol against r²SCAN+rVV10": {"on_each_member's_sign": {"agree": 3, "disagree": 0}, "on_each_pair's_order": {"agree": 3, "disagree": 0}, "mean_difference": -0.376, "mean_absolute_difference_as_percent_of_the_mean_size": 29.0, "mean_absolute_difference_in_changes_between_members_as_percent_of_their_mean_size": 15.7}, "LDA against r²SCAN+rVV10": {"on_each_member's_sign": {"agree": 3, "disagree": 0}, "on_each_pair's_order": {"agree": 3, "disagree": 0}, "mean_difference": -0.129, "mean_absolute_difference_as_percent_of_the_mean_size": 10.0, "mean_absolute_difference_in_changes_between_members_as_percent_of_their_mean_size": 17.8}, "one-shot HSE06 against r²SCAN+rVV10": {"on_each_member's_sign": {"agree": 3, "disagree": 0}, "on_each_pair's_order": {"agree": 3, "disagree": 0}, "mean_difference": -0.358, "mean_absolute_difference_as_percent_of_the_mean_size": 27.6, "mean_absolute_difference_in_changes_between_members_as_percent_of_their_mean_size": 14.6}}}, {"quantity": "the film's energy over the compound's usual crystal, in meV per cation", "methods_and_checks": ["Single points, in VASP unless another code is named, on r²SCAN+rVV10 structures that the learned potential PET-MAD searched, at 0 K with static nuclei. One-shot HSE06 is HSE06's energy and levels on r²SCAN+rVV10's orbitals, without self-consistency. r²SCAN+rVV10's bare surface energies, as means over Wulff shapes, against 17 measured on oxides, nearly all by calorimetry on powders: 28% off on average (our mark is 25%), and 7 are too large in size; the changes between them are 79% off (mark 50%), and 37 of 49 go the right way. This missed our marks. The measurements disagree too: monoclinic ZrO2 has 3.45 J/m² by its heat of solution (Radha et al., 2009), and 1.93 by that of adsorbing water (Drazin and Castro, 2015). r²SCAN+rVV10's shifts of the outer atoms, against 18 from diffraction on TiO2, Al2O3, MgO and ZnO: 64% off on average (our mark is 40%), and 12 are too large in size; 16 of 18 have the right sign. This missed our marks. A search with twice the effort, from another seed, found a lower form, by over 0.02 J/m², in 0 of 40 bare films that keep their phase. The largest gain was 0.00 J/m², or 0% of their mean surface energy. The records give the forms so found, but a film with no such start may have missed as much."], "members": [{"member": "TiO2", "r²SCAN+rVV10": 132.3, "r²SCAN": 95.6, "PBEsol": 84.3, "LDA": 123.6, "one-shot HSE06": 75.7}, {"member": "SnO2", "r²SCAN+rVV10": 258.6, "r²SCAN": 222.8, "PBEsol": 194.5, "LDA": 229.2, "one-shot HSE06": 208.3}, {"member": "GeO2", "r²SCAN+rVV10": 203.5, "r²SCAN": 166.3, "PBEsol": 144.3, "LDA": 182.0, "one-shot HSE06": 148.2}], "agreement": {"margin": 3.0, "all methods": {"on_each_member's_sign": {"agree": 3, "disagree": 0}, "on_each_pair's_order": {"agree": 3, "disagree": 0}}, "r²SCAN against r²SCAN+rVV10": {"on_each_member's_sign": {"agree": 3, "disagree": 0}, "on_each_pair's_order": {"agree": 3, "disagree": 0}, "mean_difference": -36.6, "mean_absolute_difference_as_percent_of_the_mean_size": 18.5, "mean_absolute_difference_in_changes_between_members_as_percent_of_their_mean_size": 1.1}, "PBEsol against r²SCAN+rVV10": {"on_each_member's_sign": {"agree": 3, "disagree": 0}, "on_each_pair's_order": {"agree": 3, "disagree": 0}, "mean_difference": -57.1, "mean_absolute_difference_as_percent_of_the_mean_size": 28.8, "mean_absolute_difference_in_changes_between_members_as_percent_of_their_mean_size": 12.7}, "LDA against r²SCAN+rVV10": {"on_each_member's_sign": {"agree": 3, "disagree": 0}, "on_each_pair's_order": {"agree": 3, "disagree": 0}, "mean_difference": -19.9, "mean_absolute_difference_as_percent_of_the_mean_size": 10.0, "mean_absolute_difference_in_changes_between_members_as_percent_of_their_mean_size": 16.4}, "one-shot HSE06 against r²SCAN+rVV10": {"on_each_member's_sign": {"agree": 3, "disagree": 0}, "on_each_pair's_order": {"agree": 3, "disagree": 0}, "mean_difference": -54.1, "mean_absolute_difference_as_percent_of_the_mean_size": 27.3, "mean_absolute_difference_in_changes_between_members_as_percent_of_their_mean_size": 5.0}}}, {"quantity": "the film's gap, in eV", "methods_and_checks": ["Single points, in VASP unless another code is named, on r²SCAN+rVV10 structures that the learned potential PET-MAD searched, at 0 K with static nuclei. One-shot HSE06 is HSE06's energy and levels on r²SCAN+rVV10's orbitals, without self-consistency. The crystals' ionisation energies in HSE06, one-shot or self-consistent, against 9 from photoemission on oxides and GaN: 7% off on average (our mark is 10%), and 3 are too large in size; the changes between them are 71% off (mark 50%), and 24 of 27 go the right way. This missed our marks. A search with twice the effort, from another seed, found a lower form, by over 0.02 J/m², in 0 of 40 bare films that keep their phase. The largest gain was 0.00 J/m², or 0% of their mean surface energy. The records give the forms so found, but a film with no such start may have missed as much. One-shot gaps are wider than self-consistent ones by 10% in TiO2, 32% in CeO2, and within 5% of them in our other compounds that had both."], "members": [{"member": "TiO2", "r²SCAN+rVV10": 2.3, "one-shot HSE06": 3.91}, {"member": "SnO2", "r²SCAN+rVV10": 1.31, "one-shot HSE06": 2.36}, {"member": "GeO2", "r²SCAN+rVV10": 2.16, "one-shot HSE06": 3.35}], "agreement": {"margin": 0.05, "one-shot HSE06 against r²SCAN+rVV10": {"on_each_member's_sign": {"agree": 3, "disagree": 0}, "on_each_pair's_order": {"agree": 3, "disagree": 0}, "mean_difference": 1.28, "mean_absolute_difference_as_percent_of_the_mean_size": 66.7, "mean_absolute_difference_in_changes_between_members_as_percent_of_their_mean_size": 56.6}}}, {"quantity": "the crystal's ionisation energy through the film's faces, as their mean, in eV", "methods_and_checks": ["Single points, in VASP unless another code is named, on r²SCAN+rVV10 structures that the learned potential PET-MAD searched, at 0 K with static nuclei. One-shot HSE06 is HSE06's energy and levels on r²SCAN+rVV10's orbitals, without self-consistency. The crystals' ionisation energies in HSE06, one-shot or self-consistent, against 9 from photoemission on oxides and GaN: 7% off on average (our mark is 10%), and 3 are too large in size; the changes between them are 71% off (mark 50%), and 24 of 27 go the right way. This missed our marks. A search with twice the effort, from another seed, found a lower form, by over 0.02 J/m², in 0 of 40 bare films that keep their phase. The largest gain was 0.00 J/m², or 0% of their mean surface energy. The records give the forms so found, but a film with no such start may have missed as much. One-shot gaps are wider than self-consistent ones by 10% in TiO2, 32% in CeO2, and within 5% of them in our other compounds that had both."], "members": [{"member": "TiO2", "r²SCAN+rVV10": 7.48, "one-shot HSE06": 8.16}, {"member": "SnO2", "r²SCAN+rVV10": 8.28, "one-shot HSE06": 9.15}, {"member": "GeO2", "r²SCAN+rVV10": 8.48, "one-shot HSE06": 9.37}], "agreement": {"margin": 0.05, "one-shot HSE06 against r²SCAN+rVV10": {"on_each_member's_sign": {"agree": 3, "disagree": 0}, "on_each_pair's_order": {"agree": 3, "disagree": 0}, "mean_difference": 0.813, "mean_absolute_difference_as_percent_of_the_mean_size": 10.1, "mean_absolute_difference_in_changes_between_members_as_percent_of_their_mean_size": 21.0}}}, {"quantity": "the mean surface stress, in N/m", "methods_and_checks": ["Single points, in VASP unless another code is named, on r²SCAN+rVV10 structures that the learned potential PET-MAD searched, at 0 K with static nuclei. One-shot HSE06 is HSE06's energy and levels on r²SCAN+rVV10's orbitals, without self-consistency. It hasn't been checked against measurements. A search with twice the effort, from another seed, found a lower form, by over 0.02 J/m², in 0 of 40 bare films that keep their phase. The largest gain was 0.00 J/m², or 0% of their mean surface energy. The records give the forms so found, but a film with no such start may have missed as much."], "members": [{"member": "TiO2", "r²SCAN+rVV10": 2.1}, {"member": "SnO2", "r²SCAN+rVV10": 1.12}, {"member": "GeO2", "r²SCAN+rVV10": 1.32}]}]}